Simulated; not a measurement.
{"formula": "RuO2", "space_group": "P4_2/mnm", "property": "altermagnetism and spin splitting", "method": {"name": "r²SCAN", "program": "The DFT code and BoltzTraP2 26.3.1", "known_error": "Its classing of a given order agreed with a second analysis for all 137 antiferromagnets in our tests, and r²SCAN overstated the largest splitting by 40% in the one metal that we set against photoemission (Yang et al., arXiv:2405.12575)."}, "notes": ["These values belong to the calculated collinear order, which may well not be the real one, and another order would have others.", "A mean splitting is over a k-mesh with points where symmetry allows no splitting, which in our tests made it typically 5% too low, and can hide most of a small one.", "The search can miss an order that alternates from cell to cell, which would be no altermagnet. In our tests on 166 altermagnets that such a search had put below all other sorts of order, a missed one cut that lead by over 25% in a quarter of them, and lay below the altermagnet in two.", "The remaining notes are on the crystal's structure and ground state.", "Without a U, r²SCAN can turn an insulating oxide or halide with moments into a metal.", "r²SCAN can give a metal moments that are too large, or that the real one lacks, and can choose the wrong order."], "caution": "Some of these results are doubtful; see the notes after them.", "structure": {"cell": {"a": 4.497, "c": 3.11}, "sites": [["Ru", "2a", 0, 0, 0], ["O", "4f", 0.3045, 0.3045, 0]], "relaxed_in": "r²SCAN", "starting_structure": "a measured one from the Crystallography Open Database"}, "values": {"is_altermagnet": true, "largest_spin_moment_within_a_sphere_μB": 0.75, "wave_type": "d", "mean_splitting_in_the_top_1_eV_of_filled_states_eV": 0.141, "mean_splitting_in_the_bottom_1_eV_of_empty_states_eV": 0.13, "largest_splitting_in_those_filled_states_eV": 0.698, "largest_spin_polarisation_of_a_current_percent": null, "is_clearly_below_other_sorts_of_order": null, "best_other_order_less_best_altermagnet_meV_per_magnetic_atom": 22}, "ground_state": {"method": "r²SCAN", "program": "dft", "energy_above_hull_meV_per_atom": 0, "magnetic_order": "antiferromagnetic"}, "notes_on_the_results": {"notes": ["In the calculated order, spins are parallel out to 3.11 Å, and opposed in all of the Ru–Ru pairs at 3.54 Å and in none at 4.50 Å. The real crystal's pattern can be another.", "It is an altermagnet, of d-wave type. No translation or inversion takes one spin's atoms to the other's, but a fourfold screw rotation does. So the two spins' bands are split, with a sign that changes across two surfaces through Γ. Of the orders that were searched, the best that isn't an altermagnet lies 22 meV per Ru higher. That compares the best order of each sort on the structure and k-points of the search's rougher runs, and so leaves out what each gains by relaxing.", "The splittings leave out spin–orbit coupling, and are between each band and the same band of the other spin at its k-point. The largest splitting found in the top 1 eV of the filled states is 0.70 eV, between −0.35 and +0.35 eV from the Fermi level, at a point near k = (0.25, 0.25, 0). Bands are paired in order of energy, which understates a splitting where they cross. By BoltzTraP2, at 300 K and with one relaxation time for both spins, a current is polarised by 2% at most, which is less than the k-mesh resolves. Here k is in the reciprocal axes of the conventional cell.", "The remaining notes are on the crystal's structure and ground state.", "The ground state leaves out spin–orbit coupling, which is strong on Ru, and can change or remove the moments, and with them the order and any gap."]}, "run_times": {"this_property": ["BoltzTraP2, band interpolation and Boltzmann transport for one spin (6 atoms, 4 bands, 511 irreducible k-points): 5 s on 16 vCPUs (AMD EPYC)."]}}